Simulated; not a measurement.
{"formula": "NaSr2NpO6", "space_group": "P2_1/c", "property": "orbital make-up of the electronic states", "method": {"name": "r²SCAN, with Löwdin's projections of the states", "program": "our DFT code", "known_error": "In our tests on 61 crystals, our DFT code and VASP agreed within 0.05 eV on a centre and 1 point on a share nine times in ten, but another choice of orbitals often changes a share by 10 to 60% of itself, and typically moves a centre by 0.1 eV, or by 0.3 for an early metal's d and 0.7 for a metal's p."}, "notes": ["Our DFT code projects the states on free atoms' orbitals, made orthogonal by Löwdin's method, and our own script averages over energy, so counts and shares are approximate.", "A shell's centre is the mean energy of the middle 80% of its filled states, over all its element's atoms, and its marks are the means around their 10% and 90% points. Its count includes its share of the bonds, so a formally empty shell has one too.", "What a shell has below the lowest energy that is counted, as in the 2s bands of N, O and F, is left out, so its count can be short.", "Energies are from the valence-band top, and states are counted down to −12 eV. A shell may have gaps between its marks, so its centre is a mean and needn't be a level. Weight in a distant band can pull a mark far out, and the centre too.", "In reality the 5f states of Np are much changed by spin–orbit coupling and by correlation, which are left out, so their figures are only a rough guide.", "The shares of the highest filled and the lowest empty state are means over any states that are degenerate with them. Those within 0.3 eV can differ, since a flatter band nearby can outweigh that state.", "The rest of the states lies in shells that aren't named, such as most elements' outer s, or in no orbital, as between the atoms. Most metals' empty p shells aren't projected on, so their neighbours' counts and shares take in part of that weight.", "The empty d shell of Sr is projected on for the shares, and not for the counts.", "The d shells of Sr and Np are wide enough to take in part of the neighbours' states, so their weight in the filled states can be too high.", "The remaining notes are on the crystal's structure and ground state.", "Where empty 5f levels set the gap, that in r²SCAN can be far narrower than a hybrid functional's, and we haven't tested it against measurement.", "With spin–orbit coupling a gap in r²SCAN is usually too narrow, so it needn't be nearer the real one than the gap without."], "structure": {"cell": {"a": 5.881, "b": 6.076, "c": 10.112, "beta": 124.62}, "sites": [["Na", "2a", 0, 0, 0], ["Sr", "4e", 0.2301, 0.0536, 0.7455], ["Np", "2d", 0.5, 0, 0.5], ["O", "4e", 0.1769, 0.1815, 0.4544], ["O", "4e", 0.2596, 0.7289, 0.4368], ["O", "4e", 0.3766, 0.0447, 0.2719]], "relaxed_in": "r²SCAN", "starting_structure": "a calculated one from the Alexandria database"}, "values": {"filled_shells": {"Np 6d": {"electrons_per_atom": 1.8, "centre_eV": -3.07, "lower_mark_eV": -3.4, "upper_mark_eV": -2.6}, "Np 5f": {"electrons_per_atom": 3.5, "centre_eV": -1.88, "lower_mark_eV": -2.5, "upper_mark_eV": -0.4}, "O 2p": {"electrons_per_atom": 4.8, "centre_eV": -1.77, "lower_mark_eV": -3.2, "upper_mark_eV": -0.3}}, "shares_within_0.3_eV_of_the_valence_band_top_percent": {"O 2p": 80, "Np 5f": 10, "Sr 4d": 2, "the rest": 8}, "shares_within_0.3_eV_of_the_conduction_band_bottom_percent": {"Np 5f": 99}, "shares_of_the_highest_filled_state_percent": {"O 2p": 79, "Np 5f": 11, "Sr 4d": 2, "the rest": 8}, "shares_of_the_lowest_empty_state_percent": {"Np 5f": 99, "Sr 4d": 1}}, "ground_state": {"method": "r²SCAN", "program": "our DFT code", "energy_above_hull_meV_per_atom": 0, "magnetic_order": "none"}, "run_times": {"this_property": ["Our DFT code, r²SCAN single point with density of states, 2 runs (20 atoms, 60 k-points, 630-point k-mesh for the density of states): 87 to 98 s each on 16 vCPUs (Intel Xeon).", "Of these, the runs added for the analysis of the shells (methods run: r²SCAN) used 23 vCPU-minutes.", "Of these, the runs added for the analysis of the band edges (methods run: r²SCAN) used 26 vCPU-minutes.", "A calculation may also rest on runs that weren't added for it."]}}